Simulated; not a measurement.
{"material": "amorphous Hf₀.₈Sn₀.₂O₂ on 4H-SiC", "family": "amorphous insulators on GaN and silicon carbide", "design": {"channel": "4H-SiC", "host": "Hf", "guest": "Sn", "share": 0.2, "nitrogen": 0}, "what": "one periodic stack of amorphous Hf₀.₈Sn₀.₂O₂ and 4H-SiC(0001), with two interfaces", "formula": "Hf24Sn6C120H24O72Si120", "method": "Quenched from the melt with the learned potential PET-MAD, and partly relaxed in r²SCAN with the channel's inner planes held. The barriers use this stack's line-up, HSE06 edges for the channel, and dielectric-dependent PBE0 edges for the vibrating glass. The channel is two mirrored halves, whose backs are capped with hydrogen and face each other across a gap.", "check_against_measurements": {"summary": "Barriers for holes were compared with 18 photoemission values from three groups, mostly of simple oxides on GaN. A change of insulator within one group's values was 0.63 eV off, against 1.03 eV for predicting no change, but among the metal oxides alone it was hardly better than predicting no change. Barriers for electrons failed the same check (1.6 eV off, no better than no change), and oxynitrides, the interface's own dipole and the other properties are unchecked.", "properties": {"barrier for holes": {"bar": "missed, with an error in a change of 0.63 eV, where 0.5 was allowed and predicting no change gives 1.03", "least_change_taken_as_resolved": "0.65 eV"}}, "failed": {"barrier for electrons": "an error in a change of 1.63 eV, against a bar of 0.50 and 1.60 for predicting no change"}}, "known_limit": "Against 12 measured cases on GaN and SiC, ten of this method's conduction edges were within about 0.8 eV, as often high as low. MgO's was about 3 eV too low, and that of an oxide of Al and Ti 1.5 eV too high. So a change in the barrier for electrons between insulators was no better than predicting none.", "caveats": ["By our own rule, a cell is partly crystallised if its cations' strongest Bragg peak is over half a perfect crystal's. Glassy ones have 0.15 to 0.4 of it, and some lie between.", "The hybrid's gaps of these glasses can miss those of real films by about 2 eV either way. Silica's is 9.9 eV against a measured 8.9 (Afanas'ev and Stesmans, 2000), and MgO's barriers on GaN are 2.3 eV for holes and 0.1 for electrons, against a measured 1.2 and 2.8 (Supardan and colleagues, 2019)."], "against_photoemission": "This very pair wasn't compared. In the check's HfO₂ on 4H-SiC, the insulator's conduction edge over the channel's valence edge is 0.23 eV above one group's measured value, and the barrier for holes is 0.57 eV above one group's measured value. This design may miss by another amount.", "quench_ps": 13.8, "partly_crystallised": false, "strongest_bragg_peak_of_the_cations": 0.366, "barriers_ev": {"electrons": 0.026, "holes": 2.09}, "r2scan_gap_at_one_k_point_ev": 2.336, "largest_force_left_ev_angstrom": 0.109, "structure_from_learned_potential": {"lattice_angstrom": [[9.228, 5.328, 0.0], [-9.228, 5.328, 0.0], [0.0, 0.0, 43.544]], "sites_fractional": [["Si", 0.9981, 0.4966, 0.6307], ["Si", 0.171, 0.8334, 0.6286], ["Si", 0.0041, 0.0008, 0.6282], ["Si", 0.1675, 0.335, 0.6285], ["Si", 0.3339, 0.6671, 0.6303], ["Si", 0.3354, 0.1724, 0.6314], ["Si", 0.5061, 0.5011, 0.6297], ["Si", 0.664, 0.8299, 0.6275], ["Si", 0.5013, 0.9996, 0.6286], ["Si", 0.6663, 0.3315, 0.6299], ["Si", 0.8361, 0.6704, 0.6281], ["Si", 0.8324, 0.1652, 0.6295], ["C", 0.1659, 0.6639, 0.6155], ["C", 0.3352, 0.0039, 0.6159], ["C", 0.169, 0.1681, 0.6148], ["C", 0.3375, 0.5019, 0.6158], ["C", 0.499, 0.8321, 0.6141], ["C", 0.501, 0.3331, 0.6152], ["C", 0.6686, 0.667, 0.6141], ["C", 0.8342, 0.9988, 0.6154], ["C", 0.668, 0.1669, 0.6146], ["C", 0.8333, 0.5005, 0.6158], ["C", 0.0041, 0.8345, 0.6144], ["C", 0.9986, 0.3319, 0.6149], ["Si", 0.1663, 0.6657, 0.5719], ["Si", 0.3337, 0.0013, 0.572], ["Si", 0.1675, 0.1669, 0.5715], ["Si", 0.3343, 0.5006, 0.572], ["Si", 0.4994, 0.8328, 0.5712], ["Si", 0.4997, 0.3329, 0.5718], ["Si", 0.6666, 0.6663, 0.571], ["Si", 0.8335, 0.0002, 0.5715], ["Si", 0.667, 0.167, 0.5715], ["Si", 0.8333, 0.4999, 0.5719], ["Si", 0.0009, 0.8335, 0.5712], ["Si", 0.9994, 0.3331, 0.5716], ["C", 0.1667, 0.5, 0.5572], ["C", 0.3333, 0.8333, 0.5572], ["C", 0.1667, 1.0, 0.5572], ["C", 0.3333, 0.3333, 0.5572], ["C", 0.5, 0.6667, 0.5572], ["C", 0.5, 0.1667, 0.5572], ["C", 0.6667, 0.5, 0.5572], ["C", 0.8333, 0.8333, 0.5572], ["C", 0.6667, 1.0, 0.5572], ["C", 0.8333, 0.3333, 0.5572], ["C", 0.0, 0.6667, 0.5572], ["C", 0.0, 0.1667, 0.5572], ["Si", 0.1667, 0.5, 0.5137], ["Si", 0.3333, 0.8333, 0.5137], ["Si", 0.1667, 1.0, 0.5137], ["Si", 0.3333, 0.3333, 0.5137], ["Si", 0.5, 0.6667, 0.5137], ["Si", 0.5, 0.1667, 0.5137], ["Si", 0.6667, 0.5, 0.5137], ["Si", 0.8333, 0.8333, 0.5137], ["Si", 0.6667, 1.0, 0.5137], ["Si", 0.8333, 0.3333, 0.5137], ["Si", 0.0, 0.6667, 0.5137], ["Si", 0.0, 0.1667, 0.5137], ["C", 0.1667, 0.6667, 0.4992], ["C", 0.3333, 0.0, 0.4992], ["C", 0.1667, 0.1667, 0.4992], ["C", 0.3333, 0.5, 0.4992], ["C", 0.5, 0.8333, 0.4992], ["C", 0.5, 0.3333, 0.4992], ["C", 0.6667, 0.6667, 0.4992], ["C", 0.8333, 0.0, 0.4992], ["C", 0.6667, 0.1667, 0.4992], ["C", 0.8333, 0.5, 0.4992], ["C", 0.0, 0.8333, 0.4992], ["C", 0.0, 0.3333, 0.4992], ["Si", 0.1667, 0.6667, 0.4559], ["Si", 0.3333, 0.0, 0.4559], ["Si", 0.1667, 0.1667, 0.4559], ["Si", 0.3333, 0.5, 0.4559], ["Si", 0.5, 0.8333, 0.4559], ["Si", 0.5, 0.3333, 0.4559], ["Si", 0.6667, 0.6667, 0.4559], ["Si", 0.8333, 0.0, 0.4559], ["Si", 0.6667, 0.1667, 0.4559], ["Si", 0.8333, 0.5, 0.4559], ["Si", 0.0, 0.8333, 0.4559], ["Si", 0.0, 0.3333, 0.4559], ["C", 1.0, 0.5, 0.4415], ["C", 0.1667, 0.8333, 0.4415], ["C", 0.0, 0.0, 0.4415], ["C", 0.1667, 0.3333, 0.4415], ["C", 0.3333, 0.6667, 0.4415], ["C", 0.3333, 0.1667, 0.4415], ["C", 0.5, 0.5, 0.4415], ["C", 0.6667, 0.8333, 0.4415], ["C", 0.5, 1.0, 0.4415], ["C", 0.6667, 0.3333, 0.4415], ["C", 0.8333, 0.6667, 0.4415], ["C", 0.8333, 0.1667, 0.4415], ["Si", 1.0, 0.5, 0.398], ["Si", 0.1667, 0.8333, 0.398], ["Si", 0.0, 0.0, 0.398], ["Si", 0.1667, 0.3333, 0.398], ["Si", 0.3333, 0.6667, 0.398], ["Si", 0.3333, 0.1667, 0.398], ["Si", 0.5, 0.5, 0.398], ["Si", 0.6667, 0.8333, 0.398], ["Si", 0.5, 1.0, 0.398], ["Si", 0.6667, 0.3333, 0.398], ["Si", 0.8333, 0.6667, 0.398], ["Si", 0.8333, 0.1667, 0.398], ["C", 0.1667, 0.6667, 0.3836], ["C", 0.3333, 0.0, 0.3836], ["C", 0.1667, 0.1667, 0.3836], ["C", 0.3333, 0.5, 0.3836], ["C", 0.5, 0.8333, 0.3836], ["C", 0.5, 0.3333, 0.3836], ["C", 0.6667, 0.6667, 0.3836], ["C", 0.8333, 0.0, 0.3836], ["C", 0.6667, 0.1667, 0.3836], ["C", 0.8333, 0.5, 0.3836], ["C", 0.0, 0.8333, 0.3836], ["C", 0.0, 0.3333, 0.3836], ["H", 0.1667, 0.6667, 0.359], ["H", 0.3333, 0.0, 0.359], ["H", 0.1667, 0.1667, 0.359], ["H", 0.3333, 0.5, 0.359], ["H", 0.5, 0.8333, 0.359], ["H", 0.5, 0.3333, 0.359], ["H", 0.6667, 0.6667, 0.359], ["H", 0.8333, 0.0, 0.359], ["H", 0.6667, 0.1667, 0.359], ["H", 0.8333, 0.5, 0.359], ["H", 0.0, 0.8333, 0.359], ["H", 0.0, 0.3333, 0.359], ["Si", 0.9948, 0.5013, 0.0008], ["Si", 0.1658, 0.8376, 0.999], ["Si", 0.0003, 0.0034, 0.9992], ["Si", 0.1639, 0.3385, 0.9977], ["Si", 0.3292, 0.6668, 0.9994], ["Si", 0.3333, 0.1688, 0.0005], ["Si", 0.4994, 0.5037, 1.0], ["Si", 0.6649, 0.8347, 0.9992], ["Si", 0.5016, 0.0016, 0.9999], ["Si", 0.666, 0.3365, 0.0009], ["Si", 0.8328, 0.6692, 0.9997], ["Si", 0.8322, 0.1665, 0.9987], ["C", 0.1648, 0.6694, 0.0138], ["C", 0.3345, 0.002, 0.0143], ["C", 0.1668, 0.1716, 0.0133], ["C", 0.3318, 0.5018, 0.0138], ["C", 0.4979, 0.8333, 0.0137], ["C", 0.4988, 0.3362, 0.0144], ["C", 0.6659, 0.6697, 0.0142], ["C", 0.8318, 0.0001, 0.0136], ["C", 0.667, 0.1689, 0.0142], ["C", 0.8306, 0.5021, 0.0151], ["C", 0.9995, 0.836, 0.014], ["C", 0.9972, 0.3339, 0.0139], ["Si", 0.1666, 0.6674, 0.0575], ["Si", 0.3335, 0.0001, 0.0577], ["Si", 0.1666, 0.1679, 0.0572], ["Si", 0.3328, 0.5, 0.0574], ["Si", 0.4996, 0.8331, 0.0575], ["Si", 0.4996, 0.3339, 0.0579], ["Si", 0.6666, 0.6676, 0.0576], ["Si", 0.833, 0.9997, 0.0573], ["Si", 0.667, 0.1672, 0.0576], ["Si", 0.8329, 0.5003, 0.0581], ["Si", 0.9999, 0.8338, 0.0574], ["Si", 0.9995, 0.333, 0.0573], ["C", 0.1667, 0.5, 0.0722], ["C", 0.3333, 0.8333, 0.0722], ["C", 0.1667, 1.0, 0.0722], ["C", 0.3333, 0.3333, 0.0722], ["C", 0.5, 0.6667, 0.0722], ["C", 0.5, 0.1667, 0.0722], ["C", 0.6667, 0.5, 0.0722], ["C", 0.8333, 0.8333, 0.0722], ["C", 0.6667, 1.0, 0.0722], ["C", 0.8333, 0.3333, 0.0722], ["C", 0.0, 0.6667, 0.0722], ["C", 0.0, 0.1667, 0.0722], ["Si", 0.1667, 0.5, 0.1156], ["Si", 0.3333, 0.8333, 0.1156], ["Si", 0.1667, 1.0, 0.1156], ["Si", 0.3333, 0.3333, 0.1156], ["Si", 0.5, 0.6667, 0.1156], ["Si", 0.5, 0.1667, 0.1156], ["Si", 0.6667, 0.5, 0.1156], ["Si", 0.8333, 0.8333, 0.1156], ["Si", 0.6667, 1.0, 0.1156], ["Si", 0.8333, 0.3333, 0.1156], ["Si", 0.0, 0.6667, 0.1156], ["Si", 0.0, 0.1667, 0.1156], ["C", 0.1667, 0.6667, 0.1301], ["C", 0.3333, 0.0, 0.1301], ["C", 0.1667, 0.1667, 0.1301], ["C", 0.3333, 0.5, 0.1301], ["C", 0.5, 0.8333, 0.1301], ["C", 0.5, 0.3333, 0.1301], ["C", 0.6667, 0.6667, 0.1301], ["C", 0.8333, 0.0, 0.1301], ["C", 0.6667, 0.1667, 0.1301], ["C", 0.8333, 0.5, 0.1301], ["C", 0.0, 0.8333, 0.1301], ["C", 0.0, 0.3333, 0.1301], ["Si", 0.1667, 0.6667, 0.1735], ["Si", 0.3333, 0.0, 0.1735], ["Si", 0.1667, 0.1667, 0.1735], ["Si", 0.3333, 0.5, 0.1735], ["Si", 0.5, 0.8333, 0.1735], ["Si", 0.5, 0.3333, 0.1735], ["Si", 0.6667, 0.6667, 0.1735], ["Si", 0.8333, 0.0, 0.1735], ["Si", 0.6667, 0.1667, 0.1735], ["Si", 0.8333, 0.5, 0.1735], ["Si", 0.0, 0.8333, 0.1735], ["Si", 0.0, 0.3333, 0.1735], ["C", 1.0, 0.5, 0.1878], ["C", 0.1667, 0.8333, 0.1878], ["C", 0.0, 0.0, 0.1878], ["C", 0.1667, 0.3333, 0.1878], ["C", 0.3333, 0.6667, 0.1878], ["C", 0.3333, 0.1667, 0.1878], ["C", 0.5, 0.5, 0.1878], ["C", 0.6667, 0.8333, 0.1878], ["C", 0.5, 1.0, 0.1878], ["C", 0.6667, 0.3333, 0.1878], ["C", 0.8333, 0.6667, 0.1878], ["C", 0.8333, 0.1667, 0.1878], ["Si", 1.0, 0.5, 0.2313], ["Si", 0.1667, 0.8333, 0.2313], ["Si", 0.0, 0.0, 0.2313], ["Si", 0.1667, 0.3333, 0.2313], ["Si", 0.3333, 0.6667, 0.2313], ["Si", 0.3333, 0.1667, 0.2313], ["Si", 0.5, 0.5, 0.2313], ["Si", 0.6667, 0.8333, 0.2313], ["Si", 0.5, 1.0, 0.2313], ["Si", 0.6667, 0.3333, 0.2313], ["Si", 0.8333, 0.6667, 0.2313], ["Si", 0.8333, 0.1667, 0.2313], ["C", 0.1667, 0.6667, 0.2458], ["C", 0.3333, 0.0, 0.2458], ["C", 0.1667, 0.1667, 0.2458], ["C", 0.3333, 0.5, 0.2458], ["C", 0.5, 0.8333, 0.2458], ["C", 0.5, 0.3333, 0.2458], ["C", 0.6667, 0.6667, 0.2458], ["C", 0.8333, 0.0, 0.2458], ["C", 0.6667, 0.1667, 0.2458], ["C", 0.8333, 0.5, 0.2458], ["C", 0.0, 0.8333, 0.2458], ["C", 0.0, 0.3333, 0.2458], ["H", 0.1667, 0.6667, 0.2703], ["H", 0.3333, 0.0, 0.2703], ["H", 0.1667, 0.1667, 0.2703], ["H", 0.3333, 0.5, 0.2703], ["H", 0.5, 0.8333, 0.2703], ["H", 0.5, 0.3333, 0.2703], ["H", 0.6667, 0.6667, 0.2703], ["H", 0.8333, 0.0, 0.2703], ["H", 0.6667, 0.1667, 0.2703], ["H", 0.8333, 0.5, 0.2703], ["H", 0.0, 0.8333, 0.2703], ["H", 0.0, 0.3333, 0.2703], ["O", 0.4154, 0.8876, 0.8432], ["O", 0.3424, 0.0474, 0.9061], ["Hf", 0.7646, 0.7686, 0.8179], ["Hf", 0.5322, 0.0836, 0.7545], ["O", 0.816, 0.2541, 0.8372], ["Hf", 0.9839, 0.0075, 0.8693], ["O", 0.1582, 0.3599, 0.9605], ["O", 0.8295, 0.5059, 0.9047], ["O", 0.909, 0.7939, 0.8518], ["O", 0.0587, 0.2086, 0.8451], ["O", 0.0026, 0.4562, 0.7366], ["O", 0.7537, 0.8937, 0.7183], ["O", 0.3138, 0.4024, 0.7824], ["O", 0.6608, 0.3238, 0.6673], ["Sn", 0.0342, 0.8367, 0.6945], ["O", 0.8225, 0.148, 0.9614], ["O", 0.6544, 0.8221, 0.6656], ["O", 0.342, 0.0261, 0.7788], ["O", 0.8685, 0.7272, 0.7231], ["O", 0.2448, 0.0567, 0.8427], ["Sn", 0.9151, 0.979, 0.7521], ["Hf", 0.1264, 0.5019, 0.9347], ["O", 0.5163, 0.3307, 0.9106], ["Hf", 0.6465, 0.985, 0.695], ["Hf", 0.4897, 0.6644, 0.9313], ["O", 0.3741, 0.3842, 0.855], ["O", 0.3211, 0.6553, 0.9612], ["O", 0.6708, 0.1619, 0.9092], ["Hf", 0.6885, 0.3591, 0.8156], ["O", 0.0084, 0.2335, 0.7187], ["Hf", 0.507, 0.1628, 0.9355], ["O", 0.3382, 0.1602, 0.9623], ["O", 0.5366, 0.5093, 0.667], ["O", 0.6362, 0.6433, 0.9086], ["O", 0.8455, 0.6976, 0.6659], ["Hf", 0.3112, 0.2099, 0.7682], ["Hf", 0.5452, 0.3586, 0.7012], ["O", 0.1576, 0.7248, 0.7922], ["O", 0.6503, 0.8337, 0.9604], ["O", 0.0194, 0.0014, 0.6664], ["Sn", 0.6907, 0.6954, 0.6975], ["O", 0.1507, 0.6768, 0.9054], ["Hf", 0.3184, 0.7317, 0.8752], ["Hf", 0.9083, 0.1705, 0.8103], ["O", 0.5782, 0.5308, 0.7243], ["O", 0.2168, 0.5434, 0.8477], ["Hf", 0.2845, 0.7208, 0.7086], ["O", 0.6776, 0.5463, 0.8214], ["Hf", 0.151, 0.385, 0.7523], ["O", 0.0916, 0.146, 0.7753], ["O", 0.181, 0.1777, 0.8946], ["O", 0.8221, 0.6578, 0.9627], ["Hf", 0.7084, 0.007, 0.9284], ["Hf", 0.9811, 0.6889, 0.8814], ["Hf", 0.0577, 0.5533, 0.8178], ["O", 0.8729, 0.5061, 0.7895], ["Sn", 0.4636, 0.4865, 0.8151], ["O", 0.1116, 0.7353, 0.7231], ["Hf", 0.8774, 0.3318, 0.7018], ["O", 0.144, 0.7429, 0.8507], ["O", 0.1678, 0.8564, 0.9616], ["O", 0.7655, 0.4342, 0.7195], ["O", 0.0139, 0.0124, 0.9619], ["O", 0.516, 0.0099, 0.962], ["O", 0.4808, 0.3107, 0.7986], ["O", 0.1626, 0.3352, 0.6655], ["O", 0.5079, 0.9912, 0.6655], ["O", 0.8045, 0.0575, 0.7732], ["Hf", 0.1575, 0.0012, 0.9349], ["O", 0.6537, 0.3381, 0.9629], ["O", 0.05, 0.3823, 0.7936], ["O", 0.5061, 0.833, 0.906], ["O", 0.0087, 0.3664, 0.8973], ["O", 0.5092, 0.5161, 0.9619], ["O", 0.8713, 0.8116, 0.7791], ["O", 0.1773, 0.8319, 0.6665], ["O", 0.8945, 0.5097, 0.8496], ["O", 0.6591, 0.2034, 0.7859], ["O", 0.2844, 0.5738, 0.733], ["O", 0.4615, 0.2043, 0.7344], ["Hf", 0.9195, 0.5857, 0.7472], ["Sn", 0.3853, 0.2083, 0.8733], ["O", 0.8483, 0.0168, 0.8984], ["O", 0.2865, 0.3036, 0.728], ["O", 0.3094, 0.5438, 0.9042], ["Hf", 0.8032, 0.3254, 0.8798], ["Hf", 0.2733, 0.9085, 0.8195], ["Hf", 0.1849, 0.3631, 0.8741], ["O", 0.5499, 0.6983, 0.8156], ["O", 0.9846, 0.4779, 0.6679], ["O", 0.0889, 0.0092, 0.723], ["O", 0.0255, 0.8791, 0.9018], ["Hf", 0.6798, 0.5156, 0.9328], ["O", 0.5946, 0.2734, 0.8571], ["O", 0.9895, 0.5043, 0.9635], ["O", 0.3324, 0.6748, 0.6676], ["Sn", 0.1501, 0.1878, 0.6942], ["O", 0.8179, 0.1543, 0.6677], ["O", 0.4665, 0.8949, 0.725], ["O", 0.337, 0.1966, 0.6698], ["O", 0.6963, 0.1553, 0.7209], ["O", 0.8389, 0.9757, 0.8329]]}, "structure_after_r2scan": {"lattice_angstrom": [[9.228, 5.328, 0.0], [-9.228, 5.328, 0.0], [0.0, 0.0, 43.544]], "sites_fractional": [["Si", 0.9997, 0.4985, 0.631], ["Si", 0.1727, 0.8341, 0.6287], ["Si", 0.0043, 0.0016, 0.6284], ["Si", 0.1689, 0.3362, 0.6287], ["Si", 0.335, 0.6674, 0.63], ["Si", 0.3354, 0.1727, 0.632], ["Si", 0.5074, 0.5018, 0.6301], ["Si", 0.6648, 0.8314, 0.6276], ["Si", 0.5027, 0.0001, 0.629], ["Si", 0.6679, 0.3327, 0.6305], ["Si", 0.8372, 0.6712, 0.6286], ["Si", 0.8339, 0.1673, 0.6298], ["C", 0.1671, 0.665, 0.6155], ["C", 0.3365, 0.0046, 0.6163], ["C", 0.1691, 0.1686, 0.6151], ["C", 0.3387, 0.5023, 0.6159], ["C", 0.4999, 0.833, 0.6142], ["C", 0.502, 0.3335, 0.6158], ["C", 0.6699, 0.6681, 0.6145], ["C", 0.8349, 0.0002, 0.6157], ["C", 0.6689, 0.168, 0.615], ["C", 0.8343, 0.5016, 0.6162], ["C", 0.005, 0.8352, 0.6148], ["C", 0.0002, 0.3337, 0.6152], ["Si", 0.1664, 0.6658, 0.5719], ["Si", 0.3341, 0.0015, 0.5721], ["Si", 0.1675, 0.167, 0.5717], ["Si", 0.3347, 0.5006, 0.572], ["Si", 0.4995, 0.8329, 0.5713], ["Si", 0.4999, 0.3328, 0.5721], ["Si", 0.6668, 0.6664, 0.5713], ["Si", 0.8337, 0.0004, 0.5717], ["Si", 0.6671, 0.1672, 0.5717], ["Si", 0.8334, 0.5, 0.5721], ["Si", 0.001, 0.8335, 0.5713], ["Si", 0.9995, 0.3333, 0.5718], ["C", 0.1667, 0.5, 0.5572], ["C", 0.3333, 0.8333, 0.5572], ["C", 0.1667, 1.0, 0.5572], ["C", 0.3333, 0.3333, 0.5572], ["C", 0.5, 0.6667, 0.5572], ["C", 0.5, 0.1667, 0.5572], ["C", 0.6667, 0.5, 0.5572], ["C", 0.8333, 0.8333, 0.5572], ["C", 0.6667, 1.0, 0.5572], ["C", 0.8333, 0.3333, 0.5572], ["C", 0.0, 0.6667, 0.5572], ["C", 0.0, 0.1667, 0.5572], ["Si", 0.1667, 0.5, 0.5137], ["Si", 0.3333, 0.8333, 0.5137], ["Si", 0.1667, 1.0, 0.5137], ["Si", 0.3333, 0.3333, 0.5137], ["Si", 0.5, 0.6667, 0.5137], ["Si", 0.5, 0.1667, 0.5137], ["Si", 0.6667, 0.5, 0.5137], ["Si", 0.8333, 0.8333, 0.5137], ["Si", 0.6667, 1.0, 0.5137], ["Si", 0.8333, 0.3333, 0.5137], ["Si", 0.0, 0.6667, 0.5137], ["Si", 0.0, 0.1667, 0.5137], ["C", 0.1667, 0.6667, 0.4992], ["C", 0.3333, 0.0, 0.4992], ["C", 0.1667, 0.1667, 0.4992], ["C", 0.3333, 0.5, 0.4992], ["C", 0.5, 0.8333, 0.4992], ["C", 0.5, 0.3333, 0.4992], ["C", 0.6667, 0.6667, 0.4992], ["C", 0.8333, 0.0, 0.4992], ["C", 0.6667, 0.1667, 0.4992], ["C", 0.8333, 0.5, 0.4992], ["C", 0.0, 0.8333, 0.4992], ["C", 0.0, 0.3333, 0.4992], ["Si", 0.1667, 0.6667, 0.4559], ["Si", 0.3333, 0.0, 0.4559], ["Si", 0.1667, 0.1667, 0.4559], ["Si", 0.3333, 0.5, 0.4559], ["Si", 0.5, 0.8333, 0.4559], ["Si", 0.5, 0.3333, 0.4559], ["Si", 0.6667, 0.6667, 0.4559], ["Si", 0.8333, 0.0, 0.4559], ["Si", 0.6667, 0.1667, 0.4559], ["Si", 0.8333, 0.5, 0.4559], ["Si", 0.0, 0.8333, 0.4559], ["Si", 0.0, 0.3333, 0.4559], ["C", 1.0, 0.5, 0.4415], ["C", 0.1667, 0.8333, 0.4415], ["C", 0.0, 0.0, 0.4415], ["C", 0.1667, 0.3333, 0.4415], ["C", 0.3333, 0.6667, 0.4415], ["C", 0.3333, 0.1667, 0.4415], ["C", 0.5, 0.5, 0.4415], ["C", 0.6667, 0.8333, 0.4415], ["C", 0.5, 1.0, 0.4415], ["C", 0.6667, 0.3333, 0.4415], ["C", 0.8333, 0.6667, 0.4415], ["C", 0.8333, 0.1667, 0.4415], ["Si", 1.0, 0.5, 0.398], ["Si", 0.1667, 0.8333, 0.398], ["Si", 0.0, 0.0, 0.398], ["Si", 0.1667, 0.3333, 0.398], ["Si", 0.3333, 0.6667, 0.398], ["Si", 0.3333, 0.1667, 0.398], ["Si", 0.5, 0.5, 0.398], ["Si", 0.6667, 0.8333, 0.398], ["Si", 0.5, 1.0, 0.398], ["Si", 0.6667, 0.3333, 0.398], ["Si", 0.8333, 0.6667, 0.398], ["Si", 0.8333, 0.1667, 0.398], ["C", 0.1667, 0.6667, 0.3836], ["C", 0.3333, 0.0, 0.3836], ["C", 0.1667, 0.1667, 0.3836], ["C", 0.3333, 0.5, 0.3836], ["C", 0.5, 0.8333, 0.3836], ["C", 0.5, 0.3333, 0.3836], ["C", 0.6667, 0.6667, 0.3836], ["C", 0.8333, 0.0, 0.3836], ["C", 0.6667, 0.1667, 0.3836], ["C", 0.8333, 0.5, 0.3836], ["C", 0.0, 0.8333, 0.3836], ["C", 0.0, 0.3333, 0.3836], ["H", 0.1667, 0.6667, 0.359], ["H", 0.3333, 0.0, 0.359], ["H", 0.1667, 0.1667, 0.359], ["H", 0.3333, 0.5, 0.359], ["H", 0.5, 0.8333, 0.359], ["H", 0.5, 0.3333, 0.359], ["H", 0.6667, 0.6667, 0.359], ["H", 0.8333, 0.0, 0.359], ["H", 0.6667, 0.1667, 0.359], ["H", 0.8333, 0.5, 0.359], ["H", 0.0, 0.8333, 0.359], ["H", 0.0, 0.3333, 0.359], ["Si", 0.9939, 0.4978, 0.0009], ["Si", 0.1641, 0.8337, 0.9992], ["Si", 0.9984, 0.9991, 0.9994], ["Si", 0.1624, 0.3341, 0.9983], ["Si", 0.3274, 0.6624, 0.9994], ["Si", 0.3316, 0.1646, 0.0005], ["Si", 0.4978, 0.4995, 1.0], ["Si", 0.6625, 0.8303, 0.9994], ["Si", 0.4997, 0.9975, 0.0003], ["Si", 0.6641, 0.3323, 0.001], ["Si", 0.8307, 0.6648, 0.9996], ["Si", 0.8304, 0.1625, 0.999], ["C", 0.1637, 0.6661, 0.0137], ["C", 0.3328, 0.9984, 0.0144], ["C", 0.1653, 0.1677, 0.0133], ["C", 0.3306, 0.4982, 0.0138], ["C", 0.496, 0.8295, 0.0137], ["C", 0.4971, 0.3326, 0.0143], ["C", 0.6644, 0.6661, 0.0141], ["C", 0.8302, 0.9964, 0.0136], ["C", 0.6656, 0.1656, 0.0142], ["C", 0.8295, 0.4985, 0.0149], ["C", 0.9974, 0.832, 0.014], ["C", 0.9958, 0.3305, 0.014], ["Si", 0.1664, 0.6669, 0.0574], ["Si", 0.3332, 0.9995, 0.0577], ["Si", 0.1665, 0.1673, 0.0573], ["Si", 0.3327, 0.4995, 0.0574], ["Si", 0.499, 0.8323, 0.0575], ["Si", 0.4992, 0.3332, 0.0578], ["Si", 0.6664, 0.667, 0.0576], ["Si", 0.8327, 0.9989, 0.0574], ["Si", 0.6668, 0.1667, 0.0577], ["Si", 0.8326, 0.4997, 0.058], ["Si", 0.9994, 0.8329, 0.0574], ["Si", 0.9991, 0.3323, 0.0574], ["C", 0.1667, 0.5, 0.0722], ["C", 0.3333, 0.8333, 0.0722], ["C", 0.1667, 1.0, 0.0722], ["C", 0.3333, 0.3333, 0.0722], ["C", 0.5, 0.6667, 0.0722], ["C", 0.5, 0.1667, 0.0722], ["C", 0.6667, 0.5, 0.0722], ["C", 0.8333, 0.8333, 0.0722], ["C", 0.6667, 1.0, 0.0722], ["C", 0.8333, 0.3333, 0.0722], ["C", 0.0, 0.6667, 0.0722], ["C", 0.0, 0.1667, 0.0722], ["Si", 0.1667, 0.5, 0.1156], ["Si", 0.3333, 0.8333, 0.1156], ["Si", 0.1667, 1.0, 0.1156], ["Si", 0.3333, 0.3333, 0.1156], ["Si", 0.5, 0.6667, 0.1156], ["Si", 0.5, 0.1667, 0.1156], ["Si", 0.6667, 0.5, 0.1156], ["Si", 0.8333, 0.8333, 0.1156], ["Si", 0.6667, 1.0, 0.1156], ["Si", 0.8333, 0.3333, 0.1156], ["Si", 0.0, 0.6667, 0.1156], ["Si", 0.0, 0.1667, 0.1156], ["C", 0.1667, 0.6667, 0.1301], ["C", 0.3333, 0.0, 0.1301], ["C", 0.1667, 0.1667, 0.1301], ["C", 0.3333, 0.5, 0.1301], ["C", 0.5, 0.8333, 0.1301], ["C", 0.5, 0.3333, 0.1301], ["C", 0.6667, 0.6667, 0.1301], ["C", 0.8333, 0.0, 0.1301], ["C", 0.6667, 0.1667, 0.1301], ["C", 0.8333, 0.5, 0.1301], ["C", 0.0, 0.8333, 0.1301], ["C", 0.0, 0.3333, 0.1301], ["Si", 0.1667, 0.6667, 0.1735], ["Si", 0.3333, 0.0, 0.1735], ["Si", 0.1667, 0.1667, 0.1735], ["Si", 0.3333, 0.5, 0.1735], ["Si", 0.5, 0.8333, 0.1735], ["Si", 0.5, 0.3333, 0.1735], ["Si", 0.6667, 0.6667, 0.1735], ["Si", 0.8333, 0.0, 0.1735], ["Si", 0.6667, 0.1667, 0.1735], ["Si", 0.8333, 0.5, 0.1735], ["Si", 0.0, 0.8333, 0.1735], ["Si", 0.0, 0.3333, 0.1735], ["C", 1.0, 0.5, 0.1878], ["C", 0.1667, 0.8333, 0.1878], ["C", 0.0, 0.0, 0.1878], ["C", 0.1667, 0.3333, 0.1878], ["C", 0.3333, 0.6667, 0.1878], ["C", 0.3333, 0.1667, 0.1878], ["C", 0.5, 0.5, 0.1878], ["C", 0.6667, 0.8333, 0.1878], ["C", 0.5, 1.0, 0.1878], ["C", 0.6667, 0.3333, 0.1878], ["C", 0.8333, 0.6667, 0.1878], ["C", 0.8333, 0.1667, 0.1878], ["Si", 1.0, 0.5, 0.2313], ["Si", 0.1667, 0.8333, 0.2313], ["Si", 0.0, 0.0, 0.2313], ["Si", 0.1667, 0.3333, 0.2313], ["Si", 0.3333, 0.6667, 0.2313], ["Si", 0.3333, 0.1667, 0.2313], ["Si", 0.5, 0.5, 0.2313], ["Si", 0.6667, 0.8333, 0.2313], ["Si", 0.5, 1.0, 0.2313], ["Si", 0.6667, 0.3333, 0.2313], ["Si", 0.8333, 0.6667, 0.2313], ["Si", 0.8333, 0.1667, 0.2313], ["C", 0.1667, 0.6667, 0.2458], ["C", 0.3333, 0.0, 0.2458], ["C", 0.1667, 0.1667, 0.2458], ["C", 0.3333, 0.5, 0.2458], ["C", 0.5, 0.8333, 0.2458], ["C", 0.5, 0.3333, 0.2458], ["C", 0.6667, 0.6667, 0.2458], ["C", 0.8333, 0.0, 0.2458], ["C", 0.6667, 0.1667, 0.2458], ["C", 0.8333, 0.5, 0.2458], ["C", 0.0, 0.8333, 0.2458], ["C", 0.0, 0.3333, 0.2458], ["H", 0.1667, 0.6667, 0.2703], ["H", 0.3333, 0.0, 0.2703], ["H", 0.1667, 0.1667, 0.2703], ["H", 0.3333, 0.5, 0.2703], ["H", 0.5, 0.8333, 0.2703], ["H", 0.5, 0.3333, 0.2703], ["H", 0.6667, 0.6667, 0.2703], ["H", 0.8333, 0.0, 0.2703], ["H", 0.6667, 0.1667, 0.2703], ["H", 0.8333, 0.5, 0.2703], ["H", 0.0, 0.8333, 0.2703], ["H", 0.0, 0.3333, 0.2703], ["O", 0.4023, 0.8667, 0.8395], ["O", 0.3413, 0.0362, 0.9065], ["Hf", 0.758, 0.7466, 0.8194], ["Hf", 0.5215, 0.075, 0.7531], ["O", 0.8219, 0.2444, 0.8367], ["Hf", 0.9769, 0.989, 0.8701], ["O", 0.156, 0.3518, 0.9609], ["O", 0.8276, 0.4929, 0.9052], ["O", 0.8992, 0.7728, 0.8532], ["O", 0.0534, 0.1887, 0.8455], ["O", 0.0058, 0.4671, 0.7378], ["O", 0.7521, 0.8918, 0.7186], ["O", 0.3043, 0.3867, 0.7831], ["O", 0.6671, 0.3271, 0.6683], ["Sn", 0.036, 0.8389, 0.6941], ["O", 0.8205, 0.1415, 0.9617], ["O", 0.6559, 0.8249, 0.6658], ["O", 0.3289, 0.0084, 0.7771], ["O", 0.8739, 0.7421, 0.7247], ["O", 0.2431, 0.0375, 0.8432], ["Sn", 0.912, 0.9427, 0.753], ["Hf", 0.125, 0.4912, 0.935], ["O", 0.5128, 0.321, 0.9104], ["Hf", 0.6561, 0.9935, 0.695], ["Hf", 0.4859, 0.6555, 0.9309], ["O", 0.3676, 0.3645, 0.8553], ["O", 0.3185, 0.6475, 0.961], ["O", 0.6697, 0.1528, 0.9099], ["Hf", 0.6764, 0.3319, 0.815], ["O", 0.0123, 0.2469, 0.7185], ["Hf", 0.5052, 0.1546, 0.9358], ["O", 0.3359, 0.153, 0.9623], ["O", 0.5411, 0.5107, 0.6675], ["O", 0.6341, 0.6354, 0.9086], ["O", 0.8474, 0.6982, 0.667], ["Hf", 0.2975, 0.194, 0.7677], ["Hf", 0.5577, 0.3665, 0.7028], ["O", 0.12, 0.6974, 0.7894], ["O", 0.6458, 0.8261, 0.9606], ["O", 0.0183, 0.0013, 0.6669], ["Sn", 0.69, 0.6973, 0.697], ["O", 0.1524, 0.6646, 0.9041], ["Hf", 0.3157, 0.7154, 0.8732], ["Hf", 0.9078, 0.149, 0.8099], ["O", 0.5772, 0.5372, 0.7248], ["O", 0.2081, 0.5223, 0.8471], ["Hf", 0.2859, 0.728, 0.7069], ["O", 0.669, 0.5234, 0.8223], ["Hf", 0.1561, 0.3955, 0.7508], ["O", 0.0833, 0.103, 0.779], ["O", 0.1767, 0.162, 0.8953], ["O", 0.818, 0.6501, 0.9626], ["Hf", 0.7067, 0.999, 0.9292], ["Hf", 0.9806, 0.6738, 0.8817], ["Hf", 0.0407, 0.5266, 0.8174], ["O", 0.8572, 0.4747, 0.7897], ["Sn", 0.4568, 0.466, 0.8153], ["O", 0.1157, 0.7441, 0.7234], ["Hf", 0.8787, 0.3433, 0.7029], ["O", 0.1353, 0.7221, 0.8488], ["O", 0.1659, 0.8508, 0.9618], ["O", 0.7709, 0.448, 0.7214], ["O", 0.0113, 0.0058, 0.962], ["O", 0.5138, 0.0034, 0.9624], ["O", 0.4701, 0.2892, 0.7986], ["O", 0.167, 0.3385, 0.6657], ["O", 0.5112, 0.9914, 0.666], ["O", 0.8034, 0.0214, 0.7746], ["Hf", 0.154, 0.9945, 0.9352], ["O", 0.6507, 0.331, 0.9629], ["O", 0.044, 0.3618, 0.7924], ["O", 0.501, 0.8211, 0.9051], ["O", 0.005, 0.3512, 0.8977], ["O", 0.5069, 0.5093, 0.9619], ["O", 0.8729, 0.7733, 0.7812], ["O", 0.1795, 0.8318, 0.6668], ["O", 0.8895, 0.4941, 0.8503], ["O", 0.6432, 0.1676, 0.7876], ["O", 0.2884, 0.5866, 0.7333], ["O", 0.4609, 0.2077, 0.7347], ["Hf", 0.9323, 0.6022, 0.752], ["Sn", 0.3826, 0.1924, 0.8735], ["O", 0.8468, 0.0037, 0.8996], ["O", 0.2761, 0.3008, 0.7294], ["O", 0.3064, 0.5285, 0.9039], ["Hf", 0.8007, 0.3115, 0.8796], ["Hf", 0.2574, 0.8892, 0.8178], ["Hf", 0.1784, 0.3461, 0.8743], ["O", 0.5423, 0.677, 0.8183], ["O", 0.989, 0.4855, 0.6685], ["O", 0.0947, 0.0116, 0.7229], ["O", 0.0255, 0.8642, 0.9021], ["Hf", 0.6771, 0.5071, 0.9327], ["O", 0.5903, 0.2518, 0.8574], ["O", 0.991, 0.4993, 0.9634], ["O", 0.3348, 0.6736, 0.6674], ["Sn", 0.1489, 0.1896, 0.6942], ["O", 0.8221, 0.1599, 0.6682], ["O", 0.4688, 0.8962, 0.7244], ["O", 0.3338, 0.1943, 0.6703], ["O", 0.6977, 0.1615, 0.7217], ["O", 0.8329, 0.9544, 0.8339]]}, "definitions": "The barrier for holes is the channel's valence edge less the insulator's, and that for electrons is the insulator's conduction edge less the channel's. By our own rule, the glass's valence edge passes over one filled level for every 20 anions, which in oxides usually puts it 0.2 to 0.7 eV under the highest, and with nitrogen can put it further. Its conduction edge passes over up to as many empty levels that are spread over fewer than ten atoms.", "run_times": ["r²SCAN and HSE06 on the channel's crystal (8 atoms): 8 s on 16 vCPUs (Intel Xeon).", "melt, quench and vibrations of the glass with PET-MAD, 6 runs (105 atoms): 1,996 to 2,386 s each on 4 vCPUs (AMD EPYC).", "r²SCAN relaxation of the glass in the DFT code, 6 runs (105 atoms): 234 to 1,373 s each on 16 vCPUs (Intel Xeon).", "levels of the glass in the DFT code, once with HSE06 and twice with dielectric-dependent PBE0, 6 runs (105 atoms): 673 to 1,485 s each on 16 vCPUs (Intel Xeon).", "melt and quench of the insulator on the channel with PET-MAD, 10 runs (270 atoms): 1,132 to 1,553 s each on 16 vCPUs (AMD EPYC, Intel Xeon).", "r²SCAN relaxation of the stack in the DFT code, 10 runs (366 atoms): 255 to 755 s each on 16 vCPUs (Intel Xeon)."]}